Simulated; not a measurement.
{"formula": "La2Co3Si", "space_group": "R-3m", "property": "Bader charges", "method": {"name": "r²SCAN, with Bader's analysis of the density", "program": "our DFT code", "known_error": "In our tests on over 100 crystals, our DFT code's and VASP's mean charges of an element differed by 0.01 e in the median, and by about 0.3 e at most, in perchlorates, where our DFT code's match a calculation with all the electrons."}, "notes": ["A Bader charge is not an oxidation state: in a salt it's usually smaller, and in an alloy it also counts how the atoms share the space.", "Our own script averages the atoms' charges, and gives any maximum of the density on a bond between two like atoms of a non-metal or metalloid to those atoms.", "Electrons between the atoms, as in an electride, count as an atom's unless the density has a maximum there.", "The remaining notes are on the crystal's structure and ground state.", "r²SCAN puts the magnetic metals Cr, Fe and Co too low in energy beside many of their compounds, so one that has been made can seem unstable, most of all where that element is among its competing phases."], "caution": "The crystal's structure or ground state is in some doubt; see the notes after the results.", "values": {"mean_charges_e": {"La": 1.07, "Co": -0.55, "Si": -0.5}, "mean_basin_volumes_Å3": {"La": 19.4, "Co": 14.8, "Si": 16.4}}, "structure": {"cell": {"a": 5.521, "c": 11.305}, "sites": [["La", "6c", 0, 0, 0.3629], ["Co", "9d", 0.5, 0, 0.5], ["Si", "3a", 0, 0, 0]], "relaxed_in": "r²SCAN", "starting_structure": "a guess, made by putting other elements into a known structure and scaling its cell"}, "ground_state": {"method": "r²SCAN", "program": "our DFT code", "energy_above_hull_meV_per_atom": 223, "magnetic_order": "ferrimagnetic", "kind_of_order_is_decided_in_this_method": false}, "notes_on_the_results": {"notes": ["The remaining notes are on the crystal's structure and ground state.", "DFT often gives a metal weak moments that the real one lacks, so this one's may not be real.", "In its magnetic order, a distortion strains the crystal by up to 1.0%, which is averaged out in the structure that is given."]}, "run_times": {"this_property": ["Our DFT code, r²SCAN single point with Bader charges (6 atoms, 10×10×10 k-mesh, spin-polarised): 58 s on 16 vCPUs (AMD EPYC)."]}}